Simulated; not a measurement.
{"formula": "Ni2TaAl", "space_group": "Fm-3m", "property": "relaxed structure and ground state", "method": {"name": "BLYP", "program": "dft", "in_general": "The crystal is relaxed with density functional theory in a plane-wave PAW code, using BLYP, a GGA functional, with spin. DFT starts from a learned potential's guess (PET-MAD or PET-OMat) where that lies near the starting structure, and from the starting structure too where the guess goes far. A few collinear magnetic orders are tried wherever a moment survives, and the relaxation keeps the starting symmetry unless such an order lowers it. All this is at 0 K, for perfectly ordered crystals, without zero-point energy, spin–orbit coupling, a Hubbard U or long-range dispersion forces."}, "structure": {"cell": {"a": 6.054}, "sites": [["Ni", "8c", 0.25, 0.25, 0.25], ["Ta", "4a", 0, 0, 0], ["Al", "4b", 0.5, 0.5, 0.5]], "relaxed_in": "BLYP", "starting_structure": "a calculated one from the Materials Project", "before_relaxation": {"space_group": "Fm-3m", "cell": {"a": 5.935}, "sites": [["Ni", "8c", 0.25, 0.25, 0.25], ["Ta", "4a", 0, 0, 0], ["Al", "4b", 0.5, 0.5, 0.5]]}}, "values": {"volume_Å3_per_atom": 13.87, "density_g_per_cm3": 9.74, "formation_energy_eV_per_atom": -0.462, "band_gap_eV": 0.0, "magnetic_order": "none"}, "notes_on_the_results": {"notes": ["Relaxed Ni₂TaAl: space group Fm-3m, 4 atoms in the primitive cell, 13.87 Å³ per atom, 9.74 g/cm³", "Neighbours: Ni has 4 Ta at 2.62 Å, 4 Al at 2.62 Å and 6 Ni at 3.03 Å. Ta has 8 Ni at 2.62 Å and 6 Al at 3.03 Å. Al has 8 Ni at 2.62 Å and 6 Ta at 3.03 Å.", "Formation energy: −0.462 eV per atom, from ferromagnetic fcc Ni (space group Fm-3m), bcc Ta (space group Im-3m) and fcc Al (space group Fm-3m).", "Magnetism: no moments. No lower state came from starting with parallel spins.", "Band gap (BLYP): none, so it is a metal. The density of states at the Fermi level, averaged over about 0.1 eV, is 0.56 per eV per atom."]}, "run_times": {"this_calculation": ["BLYP single point, 4 runs (4 atoms): from 3 s (6×6×6 k-mesh, spin-polarised) to 10 s (8×8×8 k-mesh, spin-polarised, light settings) on 4 vCPUs, summing to 33 s.", "BLYP relaxation, 2 runs (4 atoms): 4 s (9×9×9 k-mesh, 5 steps) and 6 s (16×16×16 k-mesh, 4 steps) on 4 vCPUs (AMD EPYC).", "BLYP single point with band energies (4 atoms, 9×9×9 k-mesh, bands at 132 k-points): 4 s on 4 vCPUs (AMD EPYC).", "Together these used 3.1 vCPU-minutes."]}}